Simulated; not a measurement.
{"material": "amorphous SiO₂/largely crystalline HfO₂ with an oxide layer of 75% Ba and 25% Ta", "family": "dipole layers between amorphous silica and largely crystalline hafnia", "design": {"dopant": "Ta", "codopant": "Ba", "share": 75}, "added_cations_1e14_per_cm2": {"Ba": 5.44, "Ta": 1.81}, "method": "Learned potentials made this structure. NEP89 quenched the two films, and PET-MAD relaxed them, and then, with every mass set to 25 u, melted the middle of the stack at 5000 K, held it at 3200 K for 4.5 ps, cooled it to 1400 K in 9 ps and then to 100 K, and relaxed it. r²SCAN at 500 eV (PAW, Γ point, dipole correction) then relaxed it for up to 12 steps, towards 0.12 eV/Å. Atoms tagged 0 stayed where the potentials put them, and those tagged 2 moved as one body. The undoped stacks' and crystalline oxides' values were calculated beforehand in the DFT code, with the same PAW files. A threshold shift is the vacuum step of a blank, which is the same stack with a layer of HfO₂, less this stack's.", "check_against_measurements": "This method missed its check: for six elements, differences between mean shifts were 0.32 V off, where 0.25 was allowed and predicting no change gives 0.44. That supports a large change's direction, and not its size. The other quantities are unchecked. No measured shift was compared for Ba.", "limits": "There is no silicon channel, gate metal or fixed charge, and the layer was put at the interface by hand. The potentials have no explicit long-range electrostatics. PET-MAD's energies favour large dipoles more than r²SCAN's do, so it probably exaggerates differences between layers. The slab's free faces can set its gap. The melt's height is fixed by an assumed volume for each oxide, which the added thickness mostly repeats.", "note": "This is one small glass. Its step scatters from glass to glass by 0.6 to 1.2 V, depending on the layer, so only the mean of many is a prediction. A state's shares are as the DFT code divides it among the atoms, and another division would give other shares.", "zero_of_the_shifts": "The blank only adds HfO₂ to HfO₂, which should shift nothing, yet its vacuum step lies 0.26 ± 0.05 V from that of the stack with no layer, for an unknown cause. So the zero of these shifts is unsure by about that much, and those from the blank were mostly more negative than the measured ones.", "threshold_shift_of_all_cells_V": {"mean": -1.09, "standard_error": 0.079, "cells": 127, "mean_from_the_stack_with_no_layer": -0.825}, "r2SCAN": {"vacuum_step_hafnia_less_silica_eV": -1.756, "slab_gap_eV": 3.55, "highest_filled_state_shares": {"O": 0.95, "Si": 0.04, "Hf": 0.0, "Ba": 0.01, "Ta": 0.0}, "lowest_empty_state_shares": {"O": 0.39, "Si": 0.0, "Hf": 0.61, "Ba": 0.0, "Ta": 0.0}, "threshold_shift_V": 0.48, "largest_force_left_eV_per_angstrom": 0.106, "dopants": {"Ba": {"effective_coordination_number": 6.09, "oxygen_bond_angstrom": 2.755, "share_of_its_oxygens_on_Si": 0.41, "share_of_its_oxygens_on_Hf": 0.48}, "Ta": {"effective_coordination_number": 4.27, "oxygen_bond_angstrom": 1.885, "share_of_its_oxygens_on_Si": 0.33, "share_of_its_oxygens_on_Hf": 0.33}}, "Si_O_Si_bridges": 44, "oxygens_on_one_Si": 8, "O_O_bonds": 0}, "structure_from_the_learned_potentials": {"cell_angstrom": [10.5, 10.5, 30.0], "elements": "O O O O O O Si O Si Si Si O O O O O Si Si Si O O O O O O Si Si Si O O O Si O O O O Si O O O O Si O O O O Si Si O O Si Si O O Si O O O O O Si Si Si Si O O O Si O O O Si O O Hf O O Hf Hf Hf O O O Hf O O O O Hf O O O Hf O O Hf O O O O Hf O Hf O O Hf O O O O O O Hf Hf Hf O Hf Hf O O O Hf Hf O Hf O O O Hf O Hf O O O O O O O O Hf Hf O O Hf O O O Ba Ba O O O Ta Ba Ba Ba O O Ba O Ta O O", "tags": "0100011001001011101011011001110111101000011011110111000011000001101010102222111211211221221221212221112212222111221111111222111212112121212222111111111111111111111", "positions_angstrom": [[2.609, 7.785, 8.44], [8.745, 5.621, 11.868], [5.663, 5.964, 8.657], [4.306, 8.141, 6.492], [8.296, 1.01, 6.328], [5.846, 4.618, 12.592], [7.586, 0.817, 11.537], [8.242, 5.737, 7.652], [5.286, 4.387, 8.591], [10.113, 4.774, 11.742], [10.488, 8.053, 6.606], [6.395, 3.799, 7.581], [2.173, 0.296, 14.63], [2.153, 3.563, 5.872], [5.518, 3.782, 10.045], [0.819, 9.646, 9.981], [9.621, 3.008, 13.963], [8.825, 5.439, 6.166], [1.253, 8.143, 9.313], [3.838, 4.085, 7.929], [4.053, 1.138, 9.978], [3.629, 6.162, 11.972], [0.274, 1.742, 6.162], [7.125, 2.402, 11.583], [4.908, 6.482, 14.28], [6.728, 1.001, 6.659], [0.624, 3.317, 6.406], [3.272, 2.119, 11.08], [7.8, 7.014, 9.884], [9.082, 0.485, 10.857], [6.477, 1.127, 8.286], [5.438, 0.428, 9.395], [1.0, 5.403, 12.388], [6.422, 0.092, 10.646], [4.474, 2.6, 12.041], [6.797, 8.0, 7.676], [0.987, 3.347, 9.54], [1.538, 8.068, 6.088], [9.853, 0.628, 8.356], [2.889, 5.972, 6.416], [6.051, 10.086, 6.235], [2.044, 6.665, 12.03], [2.511, 3.306, 10.202], [4.785, 4.361, 5.512], [2.269, 1.534, 12.283], [1.447, 7.22, 10.606], [1.987, 1.79, 13.916], [10.336, 0.474, 9.831], [9.567, 6.902, 5.868], [0.037, 4.454, 10.216], [5.139, 6.122, 12.748], [7.9, 7.016, 11.519], [9.976, 4.324, 5.836], [4.895, 9.647, 8.556], [7.15, 6.618, 8.469], [6.222, 2.207, 5.675], [2.659, 2.95, 14.777], [1.807, 7.721, 13.194], [7.487, 4.775, 5.403], [0.604, 3.731, 7.96], [3.409, 4.463, 6.395], [5.507, 8.925, 7.238], [6.265, 3.812, 5.961], [5.817, 3.368, 11.584], [0.641, 1.835, 10.033], [0.049, 7.833, 8.258], [9.716, 3.337, 12.381], [2.859, 7.511, 6.856], [8.758, 8.13, 12.234], [9.984, 9.557, 6.257], [7.793, 0.273, 13.018], [9.77, 0.587, 6.749], [8.949, 3.471, 22.583], [1.956, 8.722, 22.59], [7.199, 10.136, 23.069], [3.699, 1.076, 24.597], [0.254, 4.649, 20.922], [3.744, 0.616, 19.215], [1.965, 3.166, 20.501], [5.451, 2.223, 24.171], [5.614, 9.861, 18.879], [5.549, 0.777, 14.749], [3.705, 8.767, 24.548], [7.242, 0.862, 18.753], [7.161, 4.611, 20.947], [1.952, 6.0, 22.781], [7.202, 6.327, 24.593], [8.894, 10.014, 18.935], [7.201, 4.886, 23.067], [1.952, 3.472, 22.586], [7.223, 1.214, 16.849], [5.454, 3.469, 22.584], [3.7, 10.135, 23.072], [10.428, 7.541, 20.1], [8.951, 8.72, 22.587], [7.045, 5.824, 19.048], [0.203, 6.326, 24.595], [5.45, 0.749, 22.783], [7.202, 1.077, 24.593], [8.347, 2.277, 14.624], [0.18, 0.707, 19.158], [3.716, 9.572, 20.797], [8.95, 2.224, 24.168], [3.702, 3.518, 24.542], [0.208, 6.023, 17.157], [1.953, 7.471, 24.173], [1.952, 0.75, 22.782], [0.201, 1.078, 24.595], [3.703, 6.325, 24.593], [2.275, 6.905, 19.501], [5.537, 4.444, 18.874], [3.726, 1.972, 20.774], [0.201, 10.137, 23.071], [3.702, 4.886, 23.067], [8.894, 8.792, 20.502], [7.131, 6.458, 17.241], [5.476, 3.175, 20.469], [0.382, 5.848, 19.066], [7.276, 2.132, 20.411], [0.181, 2.114, 20.706], [1.985, 1.786, 18.942], [5.452, 7.472, 24.169], [1.951, 2.223, 24.171], [0.2, 8.768, 24.546], [3.716, 5.566, 18.9], [3.807, 5.501, 17.003], [9.175, 2.087, 18.714], [8.951, 0.747, 22.78], [1.8, 8.571, 20.426], [5.45, 8.72, 22.584], [5.637, 8.627, 20.428], [8.95, 4.9, 19.034], [5.452, 5.998, 22.778], [5.319, 1.872, 18.814], [7.199, 8.769, 24.543], [1.932, 9.77, 18.866], [7.201, 3.52, 24.545], [7.438, 7.462, 20.208], [0.198, 3.519, 24.542], [0.201, 4.887, 23.068], [8.952, 7.472, 24.172], [8.952, 5.999, 22.781], [0.22, 9.936, 20.91], [8.98, 3.354, 20.424], [7.62, 9.259, 15.397], [7.185, 9.914, 20.988], [0.342, 1.883, 14.117], [5.26, 8.09, 16.268], [8.715, 6.648, 15.357], [1.875, 4.404, 18.858], [9.941, 4.356, 14.788], [3.71, 4.55, 20.858], [7.308, 0.536, 14.954], [0.295, 3.194, 16.836], [2.17, 5.956, 15.154], [0.054, 9.589, 12.9], [2.378, 8.438, 16.286], [5.094, 7.02, 19.362], [4.926, 2.914, 16.175], [0.468, 0.457, 17.053], [2.106, 10.212, 16.451], [6.333, 7.001, 12.042], [3.652, 0.498, 17.129]]}, "structure_after_r2SCAN": {"cell_angstrom": [10.5, 10.5, 30.0], "elements": "O O O O O O Si O Si Si Si O O O O O Si Si Si O O O O O O Si Si Si O O O Si O O O O Si O O O O Si O O O O Si Si O O Si Si O O Si O O O O O Si Si Si Si O O O Si O O O Si O O Hf O O Hf Hf Hf O O O Hf O O O O Hf O O O Hf O O Hf O O O O Hf O Hf O O Hf O O O O O O Hf Hf Hf O Hf Hf O O O Hf Hf O Hf O O O Hf O Hf O O O O O O O O Hf Hf O O Hf O O O Ba Ba O O O Ta Ba Ba Ba O O Ba O Ta O O", "tags": "0100011001001011101011011001110111101000011011110111000011000001101010102222111211211221221221212221112212222111221111111222111212112121212222111111111111111111111", "positions_angstrom": [[2.609, 7.785, 8.44], [8.731, 5.502, 11.854], [5.663, 5.964, 8.657], [4.306, 8.141, 6.492], [8.296, 1.01, 6.328], [5.842, 4.581, 12.576], [7.622, 0.805, 11.489], [8.242, 5.737, 7.652], [5.286, 4.387, 8.591], [10.121, 4.687, 11.738], [10.488, 8.053, 6.606], [6.395, 3.799, 7.581], [2.449, 0.133, 14.528], [2.153, 3.563, 5.872], [5.536, 3.765, 10.033], [0.845, 9.628, 9.967], [9.796, 2.869, 13.978], [8.825, 5.439, 6.166], [1.256, 8.124, 9.318], [3.838, 4.085, 7.929], [4.067, 1.148, 9.916], [3.614, 6.146, 12.034], [0.274, 1.742, 6.162], [7.169, 2.389, 11.57], [5.042, 6.488, 14.229], [6.728, 1.001, 6.659], [0.624, 3.317, 6.406], [3.308, 2.099, 11.038], [7.855, 6.973, 9.861], [9.116, 0.491, 10.824], [6.477, 1.127, 8.286], [5.45, 0.422, 9.378], [0.996, 5.34, 12.368], [6.434, 0.088, 10.628], [4.525, 2.538, 12.01], [6.797, 8.0, 7.676], [1.018, 3.324, 9.527], [1.538, 8.068, 6.088], [9.853, 0.628, 8.356], [2.889, 5.972, 6.416], [6.051, 10.086, 6.235], [2.01, 6.628, 12.056], [2.538, 3.318, 10.213], [4.785, 4.361, 5.512], [2.342, 1.45, 12.223], [1.462, 7.212, 10.625], [2.16, 1.628, 13.866], [10.376, 0.459, 9.812], [9.567, 6.902, 5.868], [0.027, 4.388, 10.208], [5.18, 6.104, 12.696], [7.93, 6.924, 11.487], [9.976, 4.324, 5.836], [4.895, 9.647, 8.556], [7.15, 6.618, 8.469], [6.222, 2.207, 5.675], [2.876, 2.761, 14.734], [1.722, 7.623, 13.265], [7.487, 4.775, 5.403], [0.604, 3.731, 7.96], [3.409, 4.463, 6.395], [5.507, 8.925, 7.238], [6.265, 3.812, 5.961], [5.85, 3.341, 11.559], [0.726, 1.795, 9.995], [0.049, 7.833, 8.258], [9.815, 3.245, 12.408], [2.859, 7.511, 6.856], [8.802, 8.023, 12.196], [9.984, 9.557, 6.257], [7.842, 0.201, 12.942], [9.77, 0.587, 6.749], [9.467, 3.199, 22.469], [2.474, 8.45, 22.476], [7.717, 9.864, 22.954], [4.217, 0.804, 24.483], [0.763, 4.403, 20.823], [4.239, 0.375, 19.111], [2.467, 2.908, 20.399], [5.969, 1.951, 24.057], [6.107, 9.595, 18.749], [5.936, 0.086, 14.974], [4.223, 8.496, 24.434], [7.751, 0.603, 18.707], [7.67, 4.367, 20.832], [2.47, 5.728, 22.666], [7.72, 6.055, 24.478], [9.395, 9.752, 18.83], [7.719, 4.614, 22.953], [2.47, 3.201, 22.472], [7.703, 0.962, 16.812], [5.972, 3.197, 22.47], [4.218, 9.863, 22.957], [10.949, 7.32, 19.952], [9.469, 8.448, 22.472], [7.558, 5.592, 18.896], [0.721, 6.055, 24.48], [5.968, 0.477, 22.668], [7.72, 0.806, 24.479], [8.48, 2.149, 14.563], [0.666, 0.466, 19.066], [4.232, 9.319, 20.685], [9.468, 1.952, 24.054], [4.22, 3.246, 24.428], [0.765, 5.829, 17.085], [2.471, 7.2, 24.058], [2.47, 0.478, 22.668], [0.719, 0.806, 24.481], [4.221, 6.053, 24.479], [2.81, 6.649, 19.42], [6.065, 4.189, 18.741], [4.233, 1.714, 20.675], [0.719, 9.865, 22.957], [4.22, 4.614, 22.952], [9.406, 8.533, 20.392], [7.665, 6.298, 17.13], [5.988, 2.932, 20.356], [0.913, 5.608, 18.982], [7.778, 1.887, 20.338], [0.677, 1.871, 20.616], [2.475, 1.532, 18.871], [5.97, 7.2, 24.054], [2.469, 1.951, 24.056], [0.718, 8.496, 24.432], [4.231, 5.296, 18.785], [4.265, 5.096, 16.896], [9.661, 1.839, 18.635], [9.469, 0.475, 22.666], [2.317, 8.329, 20.3], [5.968, 8.449, 22.469], [6.145, 8.366, 20.297], [9.471, 4.668, 18.924], [5.97, 5.726, 22.664], [5.822, 1.617, 18.726], [7.717, 8.497, 24.429], [2.444, 9.516, 18.745], [7.719, 3.248, 24.43], [7.951, 7.22, 20.068], [0.716, 3.248, 24.427], [0.719, 4.616, 22.954], [9.47, 7.2, 24.057], [9.47, 5.727, 22.666], [0.731, 9.687, 20.803], [9.48, 3.119, 20.311], [8.51, 9.154, 15.205], [7.689, 9.665, 20.861], [0.512, 1.722, 14.107], [5.764, 8.002, 16.147], [9.39, 6.56, 15.338], [2.38, 4.146, 18.771], [10.178, 4.157, 14.848], [4.237, 4.298, 20.737], [7.719, 0.296, 14.923], [0.818, 2.992, 16.743], [2.644, 5.79, 15.078], [0.024, 9.527, 12.916], [2.934, 8.242, 16.202], [5.609, 6.76, 19.227], [5.333, 2.652, 16.118], [0.924, 0.219, 16.983], [2.553, 10.001, 16.338], [6.339, 6.944, 11.924], [4.051, 0.372, 17.025]]}, "run_times": ["melt and quench of 2 cells with the learned potential PET-MAD, 64 runs (163 atoms): 2,052 to 5,131 s each on 4 vCPUs (AMD EPYC, Intel Xeon).", "r²SCAN relaxation, 128 runs (163 atoms): 124 to 1,197 s each on 16 vCPUs (AMD EPYC, Intel Xeon).", "HSE06 single point, 4 runs (163 atoms): 412 to 1,347 s each on 16 vCPUs (AMD EPYC, Intel Xeon)."]}